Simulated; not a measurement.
{"material": "amorphous Ge₅₀Sn₁₅S₃₅", "nominal_atomic_percent": {"Ge": 50.0, "S": 35.0, "Sn": 15.0}, "how_its_cells_were_made": "A learned potential (a NEP) cooled 6 melts of about 100 atoms (starting temperature 1200 K) at 0.7 K/ps, under 0.3 GPa, and another, PET-MAD, annealed them. VASP, in r²SCAN+rVV10 without spin, then relaxed each glass's atoms and volume at 0 K. The melts were cooled under a load, which was chosen to bring six trial glasses near their measured densities. So fast a quench leaves more disorder than a real glass has, and the composition may really crystallise or unmix.", "cell": "Number 5 of 6. One cell's values scatter about the glass's.", "atoms_in_the_cell": {"Ge": 50, "S": 35, "Sn": 15}, "structure": {"method": "A learned potential's quench, last relaxed in r²SCAN+rVV10 by our DFT code.", "cubic_cell_side_angstrom": 13.421, "positions_angstrom": {"Ge": [[4.36, 0.53, 11.56], [12.41, 1.32, 2.75], [1.89, 8.21, 8.66], [6.66, 8.28, 12.42], [5.35, 7.98, 10.33], [2.43, 6.15, 1.23], [4.73, 1.9, 5.92], [5.94, 11.46, 8.51], [1.74, 10.49, 7.7], [0.9, 2.48, 6.78], [4.12, 5.45, 4.18], [10.46, 13.13, 3.2], [10.01, 11.28, 4.83], [0.7, 1.67, 4.43], [9.06, 8.13, 11.72], [1.58, 11.81, 0.83], [4.19, 7.13, 6.06], [12.56, 0.84, 7.55], [4.08, 1.47, 0.39], [6.0, 5.68, 9.92], [0.2, 0.58, 0.66], [11.61, 3.61, 1.99], [2.62, 5.08, 10.99], [3.85, 12.73, 1.52], [2.39, 13.06, 10.29], [6.61, 4.13, 13.31], [9.24, 7.13, 9.47], [5.98, 12.13, 10.93], [1.32, 4.63, 13.05], [10.07, 1.24, 7.83], [1.83, 2.45, 0.66], [5.5, 10.43, 12.73], [5.68, 9.02, 8.12], [6.83, 12.31, 6.23], [11.16, 7.39, 13.16], [4.9, 4.21, 11.54], [4.66, 6.84, 2.19], [2.92, 7.59, 10.88], [11.7, 1.09, 12.5], [5.39, 5.59, 7.55], [4.61, 3.04, 3.63], [3.52, 12.13, 8.32], [7.88, 2.25, 4.7], [12.3, 5.14, 0.11], [11.73, 6.57, 9.83], [7.96, 8.0, 7.4], [2.2, 2.97, 3.04], [6.01, 2.42, 1.64], [6.52, 6.46, 0.66], [0.01, 0.31, 9.84]], "S": [[11.01, 4.61, 11.79], [9.89, 10.19, 11.85], [6.79, 1.31, 6.73], [9.11, 11.97, 6.74], [12.85, 12.52, 6.12], [11.41, 5.3, 3.48], [10.64, 3.31, 8.89], [11.93, 12.57, 11.17], [4.38, 9.02, 2.52], [2.23, 6.5, 7.11], [13.24, 2.2, 11.06], [10.07, 2.24, 5.6], [7.87, 13.26, 11.4], [0.39, 11.32, 2.72], [12.65, 7.83, 11.46], [3.15, 0.36, 6.7], [5.97, 11.72, 1.14], [4.13, 12.76, 3.72], [12.88, 4.36, 6.46], [4.05, 3.7, 7.19], [12.96, 7.94, 8.23], [8.4, 9.96, 3.92], [1.83, 5.31, 3.43], [1.97, 10.84, 10.68], [11.47, 9.63, 5.48], [9.43, 3.14, 1.56], [8.22, 0.2, 3.55], [10.13, 12.36, 1.12], [8.47, 6.97, 1.67], [7.33, 5.89, 6.45], [8.17, 5.14, 9.9], [11.43, 9.14, 1.23], [5.14, 2.27, 10.29], [1.25, 8.04, 0.83], [2.11, 10.14, 5.44]], "Sn": [[8.91, 9.94, 1.19], [7.82, 0.4, 0.81], [12.37, 10.68, 7.92], [2.75, 9.71, 12.76], [9.49, 7.94, 5.07], [4.71, 9.73, 4.97], [10.29, 4.61, 6.69], [9.56, 11.88, 9.98], [13.41, 6.82, 5.8], [1.74, 12.6, 4.58], [2.53, 2.83, 9.26], [13.02, 4.26, 9.2], [9.06, 3.01, 12.34], [8.85, 5.16, 3.4], [13.35, 8.72, 2.96]]}}, "density": {"method": "The volume that VASP's r²SCAN+rVV10 gave after the learned potential's quench.", "known_error": "It was about 4% under the measured density in 32 chalcogenide glasses and films.", "g_per_cm3": 4.49}, "thermal_conductivity": {"method": "Calculated by the harmonic theory of Allen and Feldman, in r²SCAN+rVV10 without spin, by our plane-wave PAW DFT code. That relaxed the cell's atoms again at its volume, to 0.003 eV/Å, and found its force constants by perturbation theory, at 300 eV and Γ. They were interpolated to 4×4×4 wavevectors. The long-ranged forces of the Born charges are left out in this cell, and the levels there are smeared by 0.05 eV. A mode's diffusivity sums its couplings to the others by the heat flux, and we gave that sum's delta function a Gaussian's standard deviation of 0.54 meV, which is four spacings of the lower half of the modes. The modes have Bose–Einstein statistics, and the structure is frozen at every temperature. Anharmonicity, the long free paths of sound waves, any electrons' heat and a film's interfaces are left out.", "known_error": "It usually reads low, and it failed its check on changes. For about 35 chalcogenide glasses and films at room temperature, it gave a median of about 0.75 of the measured value, and 0.6 to 1.15 for eight in ten. Most bulk selenides read about 0.7, as did Ge₂Sb₂Te₅, the best-measured film, while one laboratory's films and two Te-rich glasses mostly read high. It followed the changes among bulk Ge–Ga–Se glasses, but among like tellurides it did worse than assuming none. Other temperatures are unchecked, and many such glasses soften or crystallise below 600 K.", "at_300_k_w_per_m_k": 0.262, "along_x_y_and_z_at_300_k_w_per_m_k": [0.246, 0.262, 0.277], "by_temperature_w_per_m_k": {"100 K": 0.22, "150 K": 0.243, "200 K": 0.253, "250 K": 0.259, "300 K": 0.262, "400 K": 0.265, "500 K": 0.267, "600 K": 0.267}, "notes_on_the_results": {"cautions": ["Its response to a field was very uneven, or off by over 10% by the program's estimate, so it was run again without the field."]}}, "run_times": ["r²SCAN+rVV10 relaxation, perturbation theory with a field and Allen–Feldman sums in our DFT code (100 atoms): 662 s on 16 vCPUs (AMD EPYC).", "r²SCAN+rVV10 relaxation, perturbation theory and Allen–Feldman sums in our DFT code (100 atoms): 576 s on 16 vCPUs (AMD EPYC)."]}